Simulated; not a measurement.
{"material": "amorphous SiO₂/largely crystalline HfO₂ with an oxide layer of 75% Ba and 25% Tb", "family": "dipole layers between amorphous silica and largely crystalline hafnia", "design": {"dopant": "Tb", "codopant": "Ba", "share": 75}, "added_cations_1e14_per_cm2": {"Ba": 5.44, "Tb": 1.81}, "method": "Learned potentials made this structure. NEP89 quenched the two films, and PET-MAD relaxed them, and then, with every mass set to 25 u, melted the middle of the stack at 5000 K, held it at 3200 K for 4.5 ps, cooled it to 1400 K in 9 ps and then to 100 K, and relaxed it. r²SCAN in our DFT code at 500 eV (PAW, Γ point, dipole correction) then relaxed it for up to 12 steps, towards 0.12 eV/Å. Atoms tagged 0 stayed where the potentials put them, and those tagged 2 moved as one body. The undoped stacks' and crystalline oxides' values were calculated beforehand in our DFT code, with the same PAW files. A threshold shift is the vacuum step of a blank, which is the same stack with a layer of HfO₂, less this stack's. The learned potential is poor for open 4f shells, so it melted Y in place of Tb, and only the DFT relaxation tells the two apart. There Tb is trivalent, with its 4f electrons held in the core, so their levels are left out of the gap.", "check_against_measurements": "This method missed its check: for six elements, differences between mean shifts were 0.32 V off, where 0.25 was allowed and predicting no change gives 0.44. That supports a large change's direction, and not its size. The other quantities are unchecked. No measured shift was compared for Ba. No measured shift was compared for Tb.", "limits": "There is no silicon channel, gate metal or fixed charge, and the layer was put at the interface by hand. The potentials have no explicit long-range electrostatics. PET-MAD's energies favour large dipoles more than r²SCAN's do, so it probably exaggerates differences between layers. The slab's free faces can set its gap. The melt's height is fixed by an assumed volume for each oxide, which the added thickness mostly repeats.", "note": "This is one small glass. Its step scatters from glass to glass by 0.6 to 1.2 V, depending on the layer, so only the mean of many is a prediction. A state's shares are as our DFT code divides it among the atoms, and another division would give other shares.", "caution": "Some of these results are doubtful; see the notes after them.", "zero_of_the_shifts": "The blank only adds HfO₂ to HfO₂, which should shift nothing, yet its vacuum step lies 0.26 ± 0.05 V from that of the stack with no layer, for an unknown cause. So the zero of these shifts is unsure by about that much, and those from the blank were mostly more negative than the measured ones.", "threshold_shift_of_all_cells_V": {"mean": -1.059, "standard_error": 0.084, "cells": 127, "mean_from_the_stack_with_no_layer": -0.798}, "r2SCAN": {"vacuum_step_hafnia_less_silica_eV": -1.053, "slab_gap_eV": 4.182, "highest_filled_state_shares": {"O": 0.94, "Si": 0.01, "Hf": 0.01, "Ba": 0.02, "Tb": 0.01}, "lowest_empty_state_shares": {"O": 0.4, "Si": 0.0, "Hf": 0.58, "Ba": 0.0, "Tb": 0.01}, "threshold_shift_V": -0.237, "largest_force_left_eV_per_angstrom": 0.07, "dopants": {"Ba": {"effective_coordination_number": 6.12, "oxygen_bond_angstrom": 2.753, "share_of_its_oxygens_on_Si": 0.53, "share_of_its_oxygens_on_Hf": 0.63}, "Tb": {"effective_coordination_number": 5.22, "oxygen_bond_angstrom": 2.293, "share_of_its_oxygens_on_Si": 0.25, "share_of_its_oxygens_on_Hf": 0.83}}, "Si_O_Si_bridges": 43, "oxygens_on_one_Si": 11, "O_O_bonds": 0}, "structure_from_the_learned_potentials": {"cell_angstrom": [10.5, 10.5, 29.0], "elements": "O Si O Si O O O Si Si Si Si O O O O O O O Si O O O O O O O O Si Si O O O Si Si Si Si O O O O O Si O Si Si O O Si O O O Si Si Si O O Si O O O O O O O O O O Si Si O O Si O O O Hf Hf O O O O Hf Hf O O Hf O O O Hf Hf O Hf O O O O O O Hf Hf Hf O Hf Hf O O O O O O O O O Hf Hf Hf O O O O Hf Hf O O O Hf O O Hf O Hf Hf O Hf O O O O Hf O O O O Ba Ba O Ba O O Ba O O Ba O O O Tb O Tb Ba", "tags": "00011100100010000111001100100010110000110000111000011111110011111011111012211122112222122111112111222211121111111112222122222211112121212212222211111111111111111", "positions_angstrom": [[5.39, 8.342, 5.645], [2.246, 3.444, 5.729], [2.34, 6.485, 7.713], [2.424, 9.608, 12.548], [9.117, 5.228, 10.473], [5.436, 6.3, 12.967], [1.194, 2.421, 5.011], [0.856, 8.887, 6.227], [7.802, 4.439, 9.928], [4.861, 2.137, 6.343], [2.404, 6.354, 6.084], [0.125, 1.775, 7.336], [7.323, 0.342, 10.101], [1.341, 10.381, 5.79], [5.27, 7.155, 7.96], [6.27, 3.005, 6.355], [5.158, 4.375, 8.204], [3.371, 3.749, 9.997], [1.624, 1.581, 11.13], [3.554, 6.027, 10.845], [3.773, 2.955, 5.436], [7.704, 4.504, 8.239], [9.629, 9.584, 10.231], [6.792, 4.005, 13.306], [3.962, 6.274, 5.715], [1.108, 8.76, 7.825], [2.523, 8.15, 9.822], [6.443, 4.4, 7.208], [5.823, 9.786, 6.258], [7.312, 9.922, 5.67], [9.042, 9.652, 12.87], [1.628, 7.661, 5.489], [6.75, 5.44, 12.541], [6.874, 1.752, 10.806], [0.986, 2.712, 8.316], [5.941, 8.342, 8.816], [6.418, 5.698, 6.216], [5.719, 9.681, 7.887], [2.728, 0.413, 11.582], [0.938, 9.036, 12.117], [4.353, 1.982, 7.894], [0.433, 1.247, 5.833], [5.031, 0.62, 5.785], [8.786, 10.09, 6.222], [10.102, 9.975, 11.742], [5.141, 8.242, 10.256], [3.487, 8.392, 12.219], [1.553, 7.498, 8.726], [9.752, 8.802, 5.959], [9.444, 0.815, 5.371], [1.853, 4.984, 5.394], [2.765, 4.565, 11.36], [0.119, 5.197, 9.921], [3.708, 7.591, 10.774], [0.2, 1.003, 11.716], [2.094, 2.908, 11.888], [0.52, 0.822, 18.802], [5.477, 2.332, 10.19], [0.121, 3.906, 8.963], [8.699, 10.322, 7.838], [7.511, 8.387, 9.218], [6.664, 5.124, 10.875], [7.949, 6.465, 12.929], [0.297, 6.668, 9.276], [1.524, 1.756, 9.522], [2.088, 3.343, 7.328], [1.183, 5.125, 11.135], [8.32, 9.822, 9.315], [4.546, 3.125, 9.084], [7.973, 2.874, 10.376], [2.471, 10.041, 14.087], [5.295, 6.881, 6.359], [3.693, 10.303, 19.398], [7.793, 0.518, 23.985], [7.465, 9.268, 22.171], [3.068, 5.78, 19.92], [7.496, 2.29, 14.228], [1.107, 7.492, 20.359], [10.234, 0.523, 23.934], [4.937, 9.274, 21.975], [7.447, 9.213, 18.882], [5.382, 4.078, 17.324], [1.103, 4.018, 22.46], [2.542, 4.017, 23.987], [4.984, 7.523, 23.933], [8.939, 5.768, 23.56], [9.007, 4.409, 19.674], [7.793, 4.018, 23.989], [2.216, 2.268, 22.172], [8.271, 2.349, 20.022], [8.966, 9.208, 20.105], [4.911, 0.766, 15.354], [7.328, 5.693, 19.836], [10.03, 2.07, 18.966], [2.543, 0.517, 23.986], [1.388, 0.5, 20.194], [8.903, 7.07, 19.86], [7.446, 2.025, 18.283], [7.465, 2.27, 22.173], [3.688, 5.768, 23.561], [3.689, 9.267, 23.56], [6.353, 4.02, 22.461], [10.023, 6.016, 17.542], [0.027, 5.787, 19.556], [2.159, 9.045, 19.377], [2.215, 9.268, 22.172], [9.31, 2.638, 14.555], [6.289, 7.403, 20.372], [4.249, 4.486, 19.066], [5.426, 9.669, 17.51], [4.427, 4.84, 15.791], [4.801, 2.207, 17.807], [10.145, 8.032, 15.658], [1.42, 4.46, 20.334], [6.266, 0.971, 16.883], [1.102, 0.518, 22.461], [8.939, 2.269, 23.562], [10.234, 4.024, 23.93], [10.188, 2.275, 21.976], [6.627, 3.868, 20.407], [7.794, 7.518, 23.986], [1.103, 7.518, 22.458], [8.938, 9.268, 23.561], [2.543, 7.517, 23.984], [10.187, 9.277, 21.974], [10.187, 5.777, 21.975], [5.469, 9.224, 19.594], [1.313, 0.947, 17.423], [6.82, 5.439, 17.904], [3.955, 6.136, 14.387], [2.215, 5.767, 22.172], [1.068, 7.075, 16.664], [6.353, 7.518, 22.46], [7.658, 0.524, 15.462], [6.352, 0.518, 22.46], [6.715, 1.419, 12.395], [7.466, 5.767, 22.174], [10.234, 7.523, 23.931], [3.723, 7.74, 19.693], [3.688, 2.267, 23.562], [4.938, 2.274, 21.978], [4.983, 4.022, 23.933], [4.984, 0.52, 23.932], [4.937, 5.777, 21.977], [4.107, 2.327, 13.536], [10.375, 0.152, 15.236], [10.383, 9.717, 18.771], [6.531, 8.81, 12.902], [2.017, 6.492, 15.031], [1.884, 6.052, 18.355], [7.796, 7.768, 16.804], [5.941, 0.575, 20.352], [8.628, 0.529, 20.658], [9.232, 3.589, 16.966], [3.222, 4.765, 12.943], [2.136, 8.648, 17.389], [4.712, 7.882, 15.055], [3.754, 9.549, 15.983], [6.618, 3.005, 15.947], [4.198, 1.879, 19.857], [10.376, 6.733, 13.202]]}, "structure_after_r2SCAN": {"cell_angstrom": [10.5, 10.5, 29.0], "elements": "O Si O Si O O O Si Si Si Si O O O O O O O Si O O O O O O O O Si Si O O O Si Si Si Si O O O O O Si O Si Si O O Si O O O Si Si Si O O Si O O O O O O O O O O Si Si O O Si O O O Hf Hf O O O O Hf Hf O O Hf O O O Hf Hf O Hf O O O O O O Hf Hf Hf O Hf Hf O O O O O O O O O Hf Hf Hf O O O O Hf Hf O O O Hf O O Hf O Hf Hf O Hf O O O O Hf O O O O Ba Ba O Ba O O Ba O O Ba O O O Tb O Tb Ba", "tags": "00011100100010000111001100100010110000110000111000011111110011111011111012211122112222122111112111222211121111111112222122222211112121212212222211111111111111111", "positions_angstrom": [[5.39, 8.342, 5.645], [2.246, 3.444, 5.729], [2.34, 6.485, 7.713], [2.429, 9.607, 12.483], [9.135, 5.228, 10.486], [5.398, 6.414, 12.816], [1.194, 2.421, 5.011], [0.856, 8.887, 6.227], [7.803, 4.474, 9.918], [4.861, 2.137, 6.343], [2.404, 6.354, 6.084], [0.125, 1.775, 7.336], [7.337, 0.344, 9.998], [1.341, 10.381, 5.79], [5.27, 7.155, 7.96], [6.27, 3.005, 6.355], [5.158, 4.375, 8.204], [3.333, 3.732, 9.922], [1.614, 1.557, 11.087], [3.54, 6.024, 10.736], [3.773, 2.955, 5.436], [7.704, 4.504, 8.239], [9.672, 9.536, 10.134], [6.644, 3.983, 13.1], [3.962, 6.274, 5.715], [1.108, 8.76, 7.825], [2.522, 8.165, 9.807], [6.443, 4.4, 7.208], [5.823, 9.786, 6.258], [7.312, 9.922, 5.67], [8.994, 9.582, 12.712], [1.628, 7.661, 5.489], [6.695, 5.49, 12.485], [6.869, 1.737, 10.689], [0.986, 2.712, 8.316], [5.941, 8.342, 8.816], [6.418, 5.698, 6.216], [5.719, 9.681, 7.887], [2.729, 0.39, 11.495], [0.938, 9.038, 12.073], [4.353, 1.982, 7.894], [0.433, 1.247, 5.833], [5.031, 0.62, 5.785], [8.786, 10.09, 6.222], [10.099, 9.937, 11.647], [5.138, 8.271, 10.241], [3.476, 8.379, 12.182], [1.553, 7.498, 8.726], [9.752, 8.802, 5.959], [9.444, 0.815, 5.371], [1.853, 4.984, 5.394], [2.772, 4.554, 11.278], [0.125, 5.198, 9.902], [3.72, 7.587, 10.741], [0.187, 0.967, 11.658], [2.068, 2.892, 11.825], [0.871, 0.643, 18.336], [5.463, 2.339, 10.149], [0.121, 3.906, 8.963], [8.699, 10.322, 7.838], [7.519, 8.354, 9.182], [6.687, 5.242, 10.806], [7.885, 6.397, 13.116], [0.286, 6.672, 9.261], [1.524, 1.727, 9.481], [2.088, 3.343, 7.328], [1.201, 5.122, 11.093], [8.327, 9.78, 9.285], [4.533, 3.127, 9.056], [7.952, 2.903, 10.356], [2.475, 10.082, 14.003], [5.295, 6.881, 6.359], [3.93, 10.01, 18.617], [8.007, 0.294, 23.471], [7.679, 9.044, 21.658], [3.223, 5.558, 19.446], [7.591, 2.298, 13.889], [1.343, 7.23, 19.876], [10.448, 0.299, 23.42], [5.15, 9.05, 21.462], [7.699, 8.957, 18.359], [5.521, 3.906, 16.972], [1.316, 3.794, 21.947], [2.756, 3.793, 23.473], [5.197, 7.299, 23.42], [9.152, 5.544, 23.047], [9.24, 4.178, 19.188], [8.007, 3.794, 23.475], [2.429, 2.044, 21.659], [8.542, 2.151, 19.553], [9.183, 9.004, 19.599], [5.13, 0.604, 14.934], [7.564, 5.496, 19.371], [10.319, 1.836, 18.429], [2.757, 0.293, 23.473], [1.798, 0.398, 19.712], [9.138, 6.868, 19.473], [7.724, 1.805, 17.833], [7.679, 2.046, 21.66], [3.901, 5.544, 23.048], [3.902, 9.043, 23.046], [6.566, 3.796, 21.948], [10.093, 5.859, 17.119], [0.219, 5.56, 19.106], [2.377, 8.813, 18.99], [2.429, 9.044, 21.658], [9.406, 2.687, 14.105], [6.507, 7.184, 19.858], [4.396, 4.212, 18.688], [5.762, 9.472, 16.99], [4.507, 4.749, 15.537], [4.979, 1.978, 17.38], [10.205, 7.972, 15.335], [1.604, 4.208, 19.861], [6.494, 0.81, 16.474], [1.316, 0.294, 21.947], [9.153, 2.045, 23.048], [10.448, 3.8, 23.417], [10.402, 2.051, 21.463], [6.876, 3.657, 19.901], [8.007, 7.294, 23.472], [1.317, 7.294, 21.945], [9.152, 9.044, 23.047], [2.756, 7.293, 23.471], [10.401, 9.053, 21.461], [10.4, 5.553, 21.461], [5.713, 8.992, 19.043], [1.759, 0.693, 17.0], [6.986, 5.255, 17.468], [3.946, 6.135, 14.233], [2.429, 5.543, 21.658], [1.11, 6.925, 16.276], [6.566, 7.294, 21.947], [7.839, 0.491, 15.011], [6.566, 0.294, 21.946], [6.69, 1.342, 12.245], [7.679, 5.543, 21.661], [10.448, 7.299, 23.418], [3.928, 7.494, 19.223], [3.902, 2.043, 23.049], [5.151, 2.05, 21.464], [5.197, 3.798, 23.42], [5.198, 0.296, 23.419], [5.15, 5.553, 21.463], [4.165, 2.358, 13.405], [10.423, 0.05, 14.948], [10.695, 9.58, 18.401], [6.35, 9.051, 13.044], [1.941, 6.294, 14.631], [2.016, 5.772, 17.876], [7.805, 7.468, 16.207], [6.07, 0.314, 19.831], [8.809, 0.31, 20.182], [9.414, 3.466, 16.522], [3.332, 4.706, 12.798], [2.208, 8.386, 17.065], [4.509, 7.889, 14.958], [3.725, 9.712, 15.959], [6.774, 2.911, 15.63], [4.237, 1.592, 19.383], [10.307, 6.717, 12.94]]}, "notes_on_the_results": {"known_limit": "Where our DFT code holds a lanthanide's 4f shell in the core, it uses pslibrary's PAW files with an added f projector. That projector was set by agreement with VASP, so a repeat in VASP isn't wholly independent. "}, "run_times": ["melt and quench of 2 cells with the learned potential PET-MAD, 64 runs (161 atoms): 2,252 to 5,806 s each on 4 vCPUs (AMD EPYC, Intel Xeon).", "r²SCAN relaxation in our DFT code, 127 runs (161 atoms): 147 to 1,047 s each on 16 vCPUs (AMD EPYC, Intel Xeon).", "HSE06 single point in our DFT code, 4 runs (161 atoms): 501 to 868 s each on 16 vCPUs (AMD EPYC, Intel Xeon)."]}